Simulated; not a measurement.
{"formula": "LaRu4B4", "space_group": "P4_2/n", "property": "electric field gradients and quadrupole couplings", "method": {"name": "r²SCAN", "program": "dft", "known_error": "In our tests on 74 crystals, 83 quadrupole couplings of various elements lay typically 10% from the measured ones, and within 25% four times in five, though small ones can be far off."}, "notes": ["The gradients are for atoms at rest. Vzz is the tensor's principal value of largest size. A coupling is the size of eQVzz/h, for the isotope's tabulated quadrupole moment Q (Stone, IAEA, INDC(NDS)-0833, 2021)."], "caution": "Some of these results are doubtful; see the notes after them.", "values": {"sites": {"La": {"Vzz_1e21_V_per_m2": 16.5, "asymmetry": 0.0, "isotope": "139La", "quadrupole_coupling_size_MHz": 82.4, "highest_NQR_line_MHz": 17.7}, "Ru": {"Vzz_1e21_V_per_m2": 6.77, "asymmetry": 0.54, "isotope": "101Ru", "quadrupole_coupling_size_MHz": 75.3, "highest_NQR_line_MHz": 21.5}, "B": {"Vzz_1e21_V_per_m2": 1.25, "asymmetry": 0.46, "Vzz_axis": "at 90° to its shortest bond (to B)", "isotope": "11B", "quadrupole_coupling_size_MHz": 1.23, "highest_NQR_line_MHz": 0.636}}}, "structure": {"origin_choice": 2, "cell": {"a": 7.563, "c": 3.988}, "sites": [["La", "2a", 0.25, 0.25, 0.25], ["Ru", "8g", 0.1063, 0.6427, 0.1424], ["B", "8g", 0.0375, 0.9157, 0.142]], "relaxed_in": "r²SCAN", "starting_structure": "a measured one from the Crystallography Open Database"}, "ground_state": {"method": "r²SCAN", "program": "dft", "energy_above_hull_meV_per_atom": 10, "magnetic_order": "none"}, "notes_on_the_results": {"notes": ["By Löwdin's projections, B's p orbital along the axis of Vzz holds 0.75 electrons, and the two across it 0.88 each on average. These counts move charge from anions to cations, so they compare only between sites with like neighbours, and to about 0.03 electron. In our tests an imbalance of under 0.2 electron followed the gradient poorly.", "At La and Ru, a coarser mesh of k-points may change the gradient by up to a quarter, or by 0.04 × 10²¹ V/m² where it is small.", "The remaining notes are on the crystal's structure and ground state.", "Learned potentials relaxed some other structures of this formula and put them higher, and DFT didn't calculate them, so one may still be lower."]}, "run_times": {"this_property": ["r²SCAN single point with electric field gradients, 2 runs (18 atoms): 8 s (400 k-points) and 14 s (792 k-points) on 16 vCPUs (AMD EPYC).", "r²SCAN single point (18 atoms, 400 k-points): 11 s on 16 vCPUs (AMD EPYC).", "Together these used 8.8 vCPU-minutes."]}}